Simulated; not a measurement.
{"film": "amorphous Na₂Si₂O₅", "guest": "Zn", "method": "Plane-wave PAW DFT in our DFT code, at Γ, in fixed periodic cells with one added atom of the guest. Many starts were proposed by a learned potential, and r²SCAN found every structure here, with a cutoff of 330 eV, coarse grids and a held total spin. Energies are single points at those structures, with a free spin and the program's search for lower electronic states, in r²SCAN, r²SCAN+rVV10 and PBEsol at 570 eV, and in HSE06 and DD-PBE0 at 510 eV. (The cutoffs are smooth, and the program's warnings quote their upper ends, 10% higher.) Another method may prefer another site, spin or path than r²SCAN's. DD-PBE0 is PBE0 with 1/ε∞ of exact exchange, here 0.44. A full shell with a wide gap was tested for a magnetic state only in r²SCAN. There is no spin–orbit coupling, and no thermal or zero-point term. A cell's highest filled and lowest empty Kohn–Sham levels are given where they lie at the guest, shifted for its images, which can put them outside the gap.", "cells": "The film is modelled by 6 periodic cells, with no surface, which were chosen from 8 for a low energy, a wide gap and few dangling bonds. First the learned potential PET-MAD-S 1.6 quenched them from the melt at a median rate of about 70 K/ps, with springs to keep hot anions from pairing. r²SCAN, in an earlier build of our DFT code, then aged each by keeping whichever of over 100 local disturbances lowered it, and r²SCAN+rVV10 relaxed it to zero stress. This record uses 2 of them.", "check_against_measurements": "We found no measured energy of solution or charge level to check these against. Ten ions' bonds in silica, two silicate glasses and As₂Se₃ were a mean of 3.7% from those in X-ray absorption, and mostly too long, which missed our mark of 3%. The measured ions have compensating charges nearby, which these lack, and six are in a glass of another composition.", "known_errors": "Cells scatter by a median 0.14 eV, and in 10 trials another seed's first search moved the stablest energy by a mean of 0.15 eV (each about 6% of a typical one), and at worst by 0.65 eV. In cells four times as large, 9 energies at charge +1 moved by a mean of 0.02 eV (about 1%), 16 at +2 by 0.10 eV (2%), and 10 at higher charges by 0.25 eV (5%), and at worst by 0.53 eV. About a tenth of charged sites have a potential that is centred away from the guest, and can be further off. VASP's r²SCAN, at the same structures, differed from 21 energies of solution by a mean of 0.04 eV (1.5%). A search twice as hard found a site over 0.1 eV lower for 16 of 81 charges, and ended that much higher for 3. Real films have rarer and deeper sites, and other defects, than a few small cells do, and their density may differ.", "film_alone": {"atoms_in_a_cell": {"Na": 24, "O": 60, "Si": 24}, "density_g_per_cm3": 2.49, "r²SCAN_permittivity_at_Γ_as_a_median_of_three_cells": {"static": 5.92, "optical": 2.27}, "gap_at_Γ_eV": {"r²SCAN": 4.28, "r²SCAN+rVV10": 4.16, "PBEsol": 3.69, "HSE06": 5.36, "DD-PBE0": 8.0}}, "definitions": "An energy of solution is that of moving one atom from its own crystal (hcp Zn, relaxed in each semilocal method on a dense mesh), or from the vacuum, to the lowest site found in a cell. Any electrons go to or from the middle of that method's gap. A real contact sets another Fermi level, and each eV higher adds the charge × 1 eV, so a negative energy needn't mean that the metal dissolves. A charge is the whole cell's, and needn't be the guest's oxidation state. Its images are corrected by Kumagai and Oba's scheme. Charges from 0 to +2 were tried. A learned potential relaxed over 100 starts in a cell, in its voids and its bonds, and at each charge r²SCAN relaxed the lowest few and some others. In cell 1 r²SCAN also started from low sites found there for Ru, Ir, W and Cu. In cell 2 r²SCAN also started from low sites found there for Mg, Cu and W. The guest replaces no atom, so a slow reaction with the film could end lower. A charge has values only if r²SCAN leaves no loose electron, hole or spin in the film in at least half of the cells, though the film's own bonds may take up or give a pair of electrons. A level under 0 or over the gap lies in a band. Two of the film's atoms count as bonded up to 0.33 Å over their covalent radii's sum, unless both are Si, Ge, B or P and they share two or more N, O or C neighbours. A bond is listed as broken or made only if their distance also changes by over 0.5 Å, and a metal's contacts with metals, Si or Ge aren't listed.", "stablest_charge_at_mid-gap": {"r²SCAN": "+2", "r²SCAN+rVV10": "+2", "PBEsol": "+2", "HSE06": "+2", "DD-PBE0": "+2"}, "its_mean_energy_of_solution_eV": {"from_its_crystal": {"r²SCAN": -0.17, "r²SCAN+rVV10": -0.32, "PBEsol": -0.06}, "from_the_free_atom": {"r²SCAN": -1.65, "r²SCAN+rVV10": -2.0, "PBEsol": -1.64, "HSE06": -2.0, "DD-PBE0": -2.83}}, "mean_charge_levels_over_the_valence_edge_eV": {"r²SCAN": {"+2/0": 2.95}, "r²SCAN+rVV10": {"+2/0": 2.92}, "PBEsol": {"+2/0": 2.65}, "HSE06": {"+2/0": 3.87}, "DD-PBE0": {"+2/0": 5.56}}, "methods_agree_on": {"the_stablest_charge": true, "the_sign_from_its_crystal": true, "the_sign_from_the_free_atom": true}, "by_charge": {"0": {"mean_from_its_crystal_eV": {"r²SCAN": 1.44, "r²SCAN+rVV10": 1.36, "PBEsol": 1.55}, "mean_from_the_free_atom_eV": {"r²SCAN": -0.04, "r²SCAN+rVV10": -0.32, "PBEsol": -0.03, "HSE06": 0.38, "DD-PBE0": 0.3}, "r²SCAN_lowest_sites": {"cell 1": {"from_its_crystal_eV": 1.39, "film's_bonds_changed": {"broken": {"Na–O": 1}}, "neighbours_Å": "O 2.02, Na 2.83, Na 2.85, Na 2.99, Na 3.12", "guest's_Bader_charge_e": 0.04, "cell's_moment_μB": 0, "highest_filled_level": {"over_the_film's_valence_edge_eV": 1.6, "share_on_the_guest": 0.55}, "atoms_within_3.6_Å_of_the_guest_xyz": "O 0.53 -1.72 -0.92; O 2.30 0.85 -0.63; Na 2.58 -0.49 1.06; Na -2.74 0.31 0.72; Si 1.67 1.51 -1.90; Na -0.23 2.77 1.09; Na -1.46 -1.77 -2.00; O 0.86 0.53 -2.90; Na -0.75 -2.05 2.23; O 0.61 2.71 -1.45; Si 1.14 -3.02 -0.30; O -2.61 -2.07 0.81; O 0.98 -3.15 1.35"}, "cell 2": {"from_its_crystal_eV": 1.49, "film's_bonds_changed": "none", "neighbours_Å": "O 2.06, Na 2.77, Na 3.02, Na 3.15", "guest's_Bader_charge_e": 0.04, "cell's_moment_μB": 0, "highest_filled_level": {"over_the_film's_valence_edge_eV": 1.38, "share_on_the_guest": 0.57}, "atoms_within_3.6_Å_of_the_guest_xyz": "O -0.99 0.59 1.70; Na -0.63 -0.88 -2.55; Na -0.32 2.72 0.96; Na 0.97 -0.80 2.75; Si -2.06 -0.48 2.25; Na 2.35 1.14 -1.76; O -2.84 -1.28 1.02; O 3.02 -0.99 0.93; O -1.05 1.27 -2.95; O 2.46 1.08 2.31"}}}, "+1": {"mean_from_its_crystal_eV": {"r²SCAN": 0.9, "r²SCAN+rVV10": 0.75, "PBEsol": 1.06}, "mean_from_the_free_atom_eV": {"r²SCAN": -0.58, "r²SCAN+rVV10": -0.93, "PBEsol": -0.52, "HSE06": -0.45, "DD-PBE0": -0.97}, "r²SCAN_lowest_sites": {"cell 1": {"from_its_crystal_eV": 1.06, "charge_correction_in_that_eV": 0.25, "film's_bonds_changed": {"broken": {"Na–O": 13, "Si–O": 1}, "made": {"Na–O": 9, "Si–O": 1}}, "neighbours_Å": "O 2.05, O 2.07, O 2.15, O 2.21", "guest's_Bader_charge_e": 0.78, "cell's_moment_μB": 1.0, "guest's_Hirshfeld_moment_μB": 0.4, "highest_filled_level": {"over_the_film's_valence_edge_eV": 2.25, "share_on_the_guest": 0.4}, "atoms_within_3.6_Å_of_the_guest_xyz": "O -0.70 -0.65 -1.81; O 2.06 -0.08 -0.18; O 0.01 2.15 0.05; O -0.07 -2.14 0.56; Na -2.09 -1.99 -0.50; Si 0.51 -1.03 -2.75; Na -0.91 -1.46 2.57; Si 2.75 0.25 -1.56; Na 2.36 1.67 1.43; Si -0.65 3.02 -1.09; O 1.68 0.14 -2.81; Na -0.71 2.46 2.22; O -0.93 2.15 -2.47; Na 2.79 -1.39 1.39; O 1.26 -2.36 -2.25"}, "cell 2": {"from_its_crystal_eV": 0.73, "charge_correction_in_that_eV": 0.21, "film's_bonds_changed": {"broken": {"Na–O": 8}, "made": {"Na–O": 6}}, "neighbours_Å": "O 1.95, O 1.96, O 2.09, Na 2.88, Na 3.25", "guest's_Bader_charge_e": 0.73, "cell's_moment_μB": 1.0, "guest's_Hirshfeld_moment_μB": 0.45, "highest_filled_level": {"over_the_film's_valence_edge_eV": 1.88, "share_on_the_guest": 0.44}, "lowest_empty_level": {"over_the_film's_valence_edge_eV": 3.24, "share_on_the_guest": 0.23}, "atoms_within_3.6_Å_of_the_guest_xyz": "O 0.40 1.74 -0.78; O -0.02 -1.54 -1.21; O 1.74 -0.10 1.16; Na -2.36 -1.58 0.48; Si 1.95 1.88 -1.20; Si 1.61 -1.07 2.41; O 2.55 0.40 -1.70; Na 1.35 2.36 1.59; Na -2.22 1.02 2.14; Si -0.19 -1.93 -2.74; Na 2.07 -2.51 -0.91; O 1.08 -2.54 1.96; O -3.10 -0.46 -1.43"}}}, "+2": {"mean_from_its_crystal_eV": {"r²SCAN": -0.17, "r²SCAN+rVV10": -0.32, "PBEsol": -0.06}, "mean_from_the_free_atom_eV": {"r²SCAN": -1.65, "r²SCAN+rVV10": -2.0, "PBEsol": -1.64, "HSE06": -2.0, "DD-PBE0": -2.83}, "r²SCAN_lowest_sites": {"cell 1": {"from_its_crystal_eV": 0.12, "charge_correction_in_that_eV": 0.97, "film's_bonds_changed": {"broken": {"Na–O": 7}, "made": {"Na–O": 7}}, "neighbours_Å": "O 1.92, O 1.96, O 1.97, O 2.34", "guest's_Bader_charge_e": 1.33, "cell's_moment_μB": 0, "atoms_within_3.6_Å_of_the_guest_xyz": "O 1.79 0.64 -0.25; O -1.82 0.20 -0.72; O 0.13 -1.97 0.01; O -1.28 0.62 1.85; O 0.02 2.47 -0.69; Si -2.45 0.58 0.72; Si 1.70 2.22 -0.54; Na -1.86 -2.18 -1.19; Na 0.95 0.64 3.00; Si 0.29 -2.96 1.24; Na 1.68 -2.36 -1.52; O 1.05 -2.24 2.50"}, "cell 2": {"from_its_crystal_eV": -0.46, "charge_correction_in_that_eV": 0.84, "film's_bonds_changed": {"broken": {"Na–O": 30, "Si–O": 1}, "made": {"Na–O": 31, "Si–O": 1}}, "neighbours_Å": "O 1.92, O 1.96, O 1.98, O 1.99", "guest's_Bader_charge_e": 1.36, "cell's_moment_μB": 0, "atoms_within_3.6_Å_of_the_guest_xyz": "O 0.52 1.67 0.80; O 0.42 -0.34 -1.88; O 1.15 -1.19 1.08; O -1.98 -0.08 -0.07; Si 0.02 -1.83 -2.39; Si 1.68 2.50 0.08; Na -1.80 -2.38 0.51; Na -0.68 1.71 -2.61; O -0.58 -2.85 -1.33; O 1.35 2.62 -1.55; Si 1.31 -1.78 2.54; Na -2.38 0.31 2.37; Si -3.24 0.34 -0.96; Na 3.35 -0.10 0.79; Na 1.96 -2.88 -0.58"}}}}, "run_times": ["the guest's starting places, by geometry alone, 2 runs: 12 s each on 4 vCPUs (AMD EPYC).", "relaxations with a learned potential, and not DFT, 12 runs (109 atoms): 9 to 66 s each on one shared H100.", "relaxations at each charge, in r²SCAN at the searches' cutoff, in our DFT code, 2 runs (109 atoms): 943 to 1,104 s each on 8 vCPUs (Intel Xeon).", "relaxations at each charge, in r²SCAN at the searches' cutoff, in our DFT code, 7 runs (109 atoms): 99 to 665 s each on 4 vCPUs (AMD EPYC 9755, Intel Xeon).", "single points in r²SCAN, then r²SCAN+rVV10, then PBEsol, with the search for lower states, in our DFT code, 8 runs (108 to 109 atoms): 43 to 256 s each on 8 vCPUs (AMD EPYC, AMD EPYC 9755, Intel Xeon).", "single points in HSE06, then DD-PBE0, with the search for lower states, in our DFT code, 2 runs (108 atoms): 13 to 14 s each on one H200.", "relaxations of the film with the guest taken out, in r²SCAN at the searches' cutoff, in our DFT code, 3 runs (108 atoms): 211 to 381 s each on 4 vCPUs (AMD EPYC, AMD EPYC 9755).", "single points in r²SCAN, with the search for lower states, in our DFT code, 3 runs (108 atoms): 91 to 96 s each on 8 vCPUs (AMD EPYC 9755).", "single points in HSE06, then DD-PBE0, with the search for lower states, in our DFT code, 6 runs (109 atoms): 15 to 36 s each on one H100.", "the free atom in r²SCAN, in our DFT code (1 atoms): 19 s on 8 vCPUs (AMD EPYC).", "the free atom in r²SCAN+rVV10, in our DFT code (1 atoms): 18 s on 8 vCPUs (AMD EPYC).", "the free atom in PBEsol, in our DFT code (1 atoms): 8 s on 8 vCPUs (AMD EPYC).", "the free atom in HSE06, in our DFT code (1 atoms): 29 s on 8 vCPUs (AMD EPYC).", "the free atom in DD-PBE0, in our DFT code (1 atoms): 56 s on 8 vCPUs (Intel Xeon).", "the guest's own crystal, relaxed in r²SCAN, in our DFT code (2 atoms): 11 s on 8 vCPUs (AMD EPYC).", "the guest's own crystal, relaxed in r²SCAN+rVV10, in our DFT code (2 atoms): 12 s on 8 vCPUs (AMD EPYC).", "the guest's own crystal, relaxed in PBEsol, in our DFT code (2 atoms): 8 s on 8 vCPUs (AMD EPYC)."]}